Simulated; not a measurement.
{"film": "amorphous InGaZnO₄ (cooled at 270 K/ps)", "defect": "one H in an oxygen vacancy", "method": "Plane-wave PAW DFT in VASP 6.6.1, with the potentials In_d, Ga_d_GW, Zn, O and H, at 450 eV, in a periodic amorphous cell of about 72 metal atoms, made self-consistent at the one k-point (¼, ¼, ¼). Each run begins with a rough one in PBEsol, which in a charged cell gives a BRMIX warning, as it starts from neutral atoms. Every run is a single point at a structure that r²SCAN relaxed in our DFT code, in a cell that a learned potential had quenched. A defect's structure is a minimum from a search about one site. It needn't be the lowest there, nor its charge the stable one. The cell has one defect for about 100 O, and a uniform background cancels any charge. Its O are matched to the perfect film's by the least movement, which also names any vacant site, and a distance from the defect is from the nearest of that site and its H. r²SCAN and LAK are meta-GGAs, and HSE06 is a screened hybrid. A shift is a core electron's binding energy, as XPS sees it, less its element's mean in the perfect cell. An initial-state shift has no hole, and is that of the depth of r²SCAN's 1s level, for the metals too. A shift with the hole comes from the cost in total energy of taking an electron from one atom's O 1s, In 3d, Ga 2p or Zn 2p shell and out of the cell, while the valence electrons relax, without spin, and the atoms and the other core electrons are held. That cost less the 1s level's depth is set against its mean over eight O, or two atoms of that metal, drawn at random from the perfect cell, and the difference is added to the initial-state shift. A defect's cell is aligned with the perfect one on the levels of the half of the atoms that lie furthest from the defect. The atoms described are any hydroxyl's O, the nearest metal to any H on metal and, where electrons are trapped, the nearby metal or pair of metals whose spheres gain most s electrons in r²SCAN. Beside an H, those must also match the metals that hold the electrons in our DFT code. If that leaves no O or no metal, the most changed one is added, which is that within 4 Å whose 1s level the defect moves most, up or down. In, Ga and Zn count as bonded to O within 2.65, 2.35 and 2.5 Å, and to H within 2.45, 2.2 and 2.25, and H to O within 1.3.", "film's_making": "The film is modelled by 8 cubic, periodic and stoichiometric cells of 168 atoms, with no surface and no hydrogen of their own. A learned potential cooled each from a melt, at 270 K/ps from 1,900 to 700 K, at no pressure. r²SCAN relaxed the cells to zero pressure, though a cube keeps a shear stress of about 1 GPa, and aged them: it put a vacancy (neutral, and +2) or a proton at each O, or a hydride beside each metal atom, relaxed, undid that and relaxed again, and kept any form that was over 0.04 eV lower with no O–O or metal–metal bond. A wider search can still find lower ones. A sputtered or ALD film isn't made so, and its structure may differ.", "known_errors": "An initial-state shift can have the wrong sign beside a defect: in our first 450 or so defects, r²SCAN's hole added 0.4 to 1.0 eV at a hydroxyl, and took 0.3 to 1.0 eV from a metal with trapped electrons, 0.2 ± 0.1 from a hydride's metal and 0.1 ± 0.2 from an O beside a vacancy. Beside a charged defect that was alone, with no free carriers, the shifts would be roughly 0.2 eV higher for each positive charge and lower for each negative one, which can be 100% of them, and that isn't added. The few drawn atoms leave the zero of the shifts with a hole unsure by about 0.04 eV, or 8% of a shift of 0.5 eV. In five defects' cells, a cutoff of 600 eV or four k-points moved r²SCAN's shifts by at most 0.01 eV, or 2% of their mean size. Between gases, such shifts were within about 5% of those of PySCF with all electrons, though each metal had only two or three gases. No larger cell was tried, and no second code has repeated a film.", "lab_check": "Against hydroxyls' measured O 1s shifts in eight crystalline hydroxides and oxyhydroxides, r²SCAN's were 14% (0.16 eV) off on average, mostly too small, which passes our bar of 25%. LAK's and HSE06's were 12% off. In amorphous InGaZnO₄, ZnGa₂O₄ and ZnAl₂O₄, seven separations of O 1s from a metal's line, less the same in that metal's own oxide, were 92% (0.23 eV) off in r²SCAN, which misses that bar, though the sources themselves scatter by 0.1 to 0.3 eV. The shifts of metal–metal bonds in GaSe and InSe had the right sign and were 33% too small, but are too few for a test. No shift at a vacancy or a hydride was checked.", "series": "XPS shifts: single H atoms in oxygen vacancies in amorphous InGaZnO₄ (cooled at 270 K/ps)", "cell": {"name": "cell 2, site 153", "atoms_with_no_defect": "In24 Ga24 Zn24 O96", "side_Å": 13.05, "film's_density_g/cm³": 5.75}, "charge": "+1", "hydrogen_is": "H on metal", "metals_about_the_vacant_site_in_the_perfect_film": "InGaZn2", "atoms_within_4_Å_of_the_defect_or_described_below,_by_their_numbers_in_this_cell,_xyz_in_Å": "the vacant site: -0.90 0.69 0.19; H 167: 0.00 0.00 0.00; Ga 37: 0.62 1.35 -0.64; O 129: -2.27 0.13 1.13; Zn 65: -1.41 -1.09 -0.47; In 5: -1.82 2.30 1.13; O 123: 0.03 2.81 0.31; Zn 54: -1.06 -0.23 2.65; O 103: 0.83 -0.28 2.56; O 161: -0.48 -1.62 -2.16; O 116: 0.16 1.39 -2.39; O 72: 2.44 1.31 -0.47; O 139: -3.19 -0.78 -1.43; O 162: -0.95 1.79 3.17; Ga 24: 1.86 -1.66 2.03; Zn 55: 0.63 -0.33 -3.15; Zn 48: 3.14 -0.65 -1.06; O 140: -2.97 2.02 -2.13; O 153: 0.83 -3.03 1.31; O 78: 3.00 -1.54 0.62; O 73: -2.08 -2.73 0.52; Ga 27: -4.05 0.85 -1.26; O 152: -2.85 3.81 -0.06; In 23: -3.52 -1.64 1.72; O 111: 2.68 -0.01 -2.80; O 145: -3.40 2.87 2.34", "atoms": [{"line": "O 1s of atom 129", "is": "the most changed O within 4 Å", "neighbours_(and_how_many_O_each_metal_has)": "Zn at 1.98 Å (4 O), Zn at 2.18 Å (4 O), In at 2.21 Å (6 O), In at 2.25 Å (6 O)", "from_the_defect_Å": 1.75, "in_the_perfect_film": "Zn at 1.85 Å (4 O), Zn at 1.92 Å (4 O), In at 2.08 Å (6 O)", "moved_from_there_Å": 1.22, "initial-state_shift_in_r²SCAN_eV": 0.11, "of_which_the_change_from_the_perfect_film_eV": 0.64, "shift_with_the_hole_eV": {"r²SCAN": -0.3, "LAK": -0.32, "HSE06": -0.31}}, {"line": "Ga 2p of atom 37", "is": "the nearest metal to an H on metal", "neighbours": "O at 1.81, 1.83 and 1.84 Å; H at 1.62 Å; nearest metal Zn at 3.03 Å", "from_the_defect_Å": 1.62, "in_the_perfect_film": "O at 1.80, 1.82, 1.85 and 1.88 Å; nearest metal In at 2.97 Å", "moved_from_there_Å": 0.23, "initial-state_shift_in_r²SCAN_eV": -0.17, "of_which_the_change_from_the_perfect_film_eV": 0.16, "shift_with_the_hole_eV": {"r²SCAN": -0.43, "LAK": -0.46, "HSE06": -0.47}}], "other_atoms_within_4_Å": {"columns": "the atom (and its neighbours), its distance from the defect in Å, its initial-state shift in r²SCAN, and the change in that from the perfect film, in eV", "rows": ["Zn 65 (4 O and 1 H, was 4 O) 1.84 0.16 0.27", "In 5 (6 O) 2.08 0.27 0.34", "O 123 (InGa2) 2.32 0.31 0.51", "Zn 54 (4 O) 2.63 0.14 0.26", "O 103 (InGaZn) 2.70 -0.43 -0.12", "O 161 (Zn4) 2.75 -0.30 -0.02", "O 116 (InGaZn) 2.77 -0.60 -0.03", "O 72 (InGaZn2) 2.81 0.14 -0.17", "O 139 (InGaZn2) 3.17 -0.03 0.08", "O 162 (In3Zn) 3.18 0.06 0.44", "Ga 24 (4 O) 3.22 -0.27 -0.04", "Zn 55 (4 O, was 5 O) 3.23 -0.29 0.04", "Zn 48 (4 O) 3.38 0.28 -0.03", "O 140 (InGa2) 3.39 -0.09 -0.08", "O 153 (InGa2) 3.41 -0.31 -0.23", "O 78 (InGaZn) 3.43 -0.28 -0.03", "O 73 (InGaZn2, was In2Zn2) 3.47 0.11 0.39", "Ga 27 (4 O) 3.47 0.01 0.14", "O 152 (InGaZn) 3.69 -0.40 0.12", "In 23 (6 O) 3.83 0.47 0.61", "O 111 (GaZn3) 3.88 -0.15 -0.05", "O 145 (InGaZn2, was InGaZn) 3.95 -0.03 0.48"]}, "initial-state_shifts_in_r²SCAN_of_the_cell's_95_O": {"mean_change_from_the_perfect_film_of_the_15_within_4_Å_eV": 0.13, "greatest_eV": {"here": 0.88, "at_the_same_sites_in_the_perfect_film": 0.89}, "number_over_+0.8_eV": {"here": 3, "at_the_same_sites_in_the_perfect_film": 3}}, "rough_addition_to_the_shifts_beside_the_defect_if_it_were_alone,_with_no_background_or_free_carriers,_as_a_point_charge_in_the_film's_calculated_static_permittivity_eV": 0.21, "mean_seconds_for_one_hole_on_16_vCPUs,_with_the_last_two_starting_from_r²SCAN's_orbitals": {"the start in PBEsol": 214, "r²SCAN": 302, "LAK": 352, "HSE06": 2252}, "run_times": ["r²SCAN ground state, with core levels and field gradients, in VASP, 2 runs (168 atoms): 799 to 965 s each on 16 vCPUs (AMD EPYC, Intel Xeon).", "single points with a core hole in r²SCAN, then LAK, then HSE06, in VASP, 2 runs (168 atoms): 2,849 to 3,397 s each on 16 vCPUs (AMD EPYC, Intel Xeon).", "LAK ground state, with core levels and field gradients, in VASP (168 atoms): 802 s on 16 vCPUs (AMD EPYC).", "HSE06 ground state, with core levels and field gradients, in VASP (168 atoms): 3,829 s on 16 vCPUs (AMD EPYC)."]}